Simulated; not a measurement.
{"material": "amorphous Be₀.₅Si₀.₅O₁.₀₉N₀.₂₇ on monolayer MoS₂", "family": "amorphous insulators on monolayer channels", "design": {"channel": "MoS2", "host": "Be", "guest": "Si", "share": 0.5, "nitrogen": 0.2}, "what": "one periodic stack of amorphous Be₀.₅Si₀.₅O₁.₀₉N₀.₂₇ and monolayer MoS₂, with two interfaces", "formula": "Be31Mo12H8N18O70S24Si31", "method": "A stack is periodic, with one perfect trigonal prismatic sheet of 12 formula units between the two faces of a film of the insulator. The film was melted and quenched alone by the learned potential PET-MAD, with every mass set to 25 u, and four hydrogens on each face, which extra anions balance (two H₂O in an oxide). Restraints kept it within 21 Å, the anions apart, and each hydrogen on an anion near its face. That potential, with D3's dispersion, laid the sheet on the film and set the stack's height. Then r²SCAN+rVV10 relaxed its atoms for up to about eight steps at Γ, and r²SCAN at one other k-point lined up the sheet and the film's middle by the potentials at their atoms. The insulator's edges are medians over 6 cells of the glass alone, which PET-MAD quenched and r²SCAN relaxed. They are from PBE0 with 1/ε∞ of exact exchange, in one snapshot of PET-MAD's zero-point and 300 K vibrations. The sheet is cut from the 2H crystal, as r²SCAN+rVV10 relaxes that. Its edges are the free sheet's in HSE06, each moved as spin–orbit coupling moves r²SCAN's. The code is our DFT code, but for the crystal, the spin–orbit shifts and the glass's ε∞, which are VASP's. VASP is version 6.6.1, in our patched build r9 for the channel, and its unpatched build for the permittivity. Stacks and cells of the glass are tested by their structures, with limits of our own, and those that fail are left out of the means. A stack fails if its film flew apart in the melt, if its film is polarised, if it holds a molecule of N₂, or if it partly crystallised. A cell of the glass fails for either of the last two reasons, and also counts as partly crystallised if neighbouring cations' bond-order vectors q₆ overlap by over 0.5 on average. One with a bond between two anions is also run in r²SCAN on 2×2×2 k-points, and fails unless it has a gap of at least 0.5 eV there. Any that fail several tests are counted under only one. The method's own check against measurements was made without these tests. A film counts as polarised if its ions' formal charges, such as −2 for O, add up to a dipole of over 15 e Å, or if its potential varies by over 1 eV with depth. That potential is r²SCAN's at the atoms, less the bulk glass's, averaged over each of six layers 3 Å deep, and without the part that the two surfaces share in the median of this design's films.", "check_against_measurements": {"summary": "This method failed its check, against 20 barriers for holes by photoemission on MoS₂ and WS₂ of one or more layers. A change of insulator was 1.31 eV off (root mean square), where 0.5 was allowed and predicting no change gives 1.28. The values were 1.0 eV off, and the worst, one each of TiO₂ and ZnO, 2.5 eV. Three changes of channel on silica were 0.95 eV off, against 0.57. Six conduction edges by internal photoemission were from 0.4 eV too low to 1.4 eV too high. These figures are from before hydrogen was tethered to the anions in the melt. The channel's gap, which the barrier for electrons subtracts, is unchecked, as are the density, the permittivity and the bonds.", "properties": {}}, "caveats": ["A stack has a gap if r²SCAN gives it over 0.3 eV at its one k-point. The others are averaged in, and the mean is unsound if they are the majority.", "By our own rule, a cell is partly crystallised if its cations' strongest Bragg peak is over half a perfect crystal's. Glassy ones have 0.15 to 0.4 of it, and some lie between.", "The hybrid's gaps of these glasses can miss those of real films by about 2 eV either way. Silica's is 9.9 eV against a measured 8.9 (Afanas'ev and Stesmans, 2000).", "The quick quench leaves defects in some films, such as molecules of water, or silicon with under four anions."], "caution": "Some of these results are doubtful; see the notes after them.", "against_photoemission": "This very pair wasn't compared. In the check's SiO₂ on monolayer MoS₂, the insulator's conduction edge over the channel's valence edge is 1.41 eV above one group's measured value. In the check's SiO₂ on multilayer MoS₂, the insulator's conduction edge over the channel's valence edge is 0.97 eV above one group's measured value. Nitrogen moves the valence edge, and this design may miss by another amount.", "this_stack": {"electron_barrier_ev": 3.586, "hole_barrier_ev": 1.716, "r2scan_gap_at_one_k_point_ev": 0.917}, "mean_of_all_stacks": {"electron_barrier_ev": 3.053, "hole_barrier_ev": 2.253, "percent_with_a_gap": 100.0}, "stacks_in_the_mean": "6 of 16", "partly_crystallised": false, "strongest_bragg_peak_of_the_cations": 0.167, "closest_pair_across_without_hydrogen": {"atoms": "S–O", "angstrom": 3.1}, "hydrogens_on_no_anion": 0, "oxygens_with_two_or_more_hydrogens": 0, "silicons_with_under_four_anions": 0, "quench_ps": 15.0, "structure_from_learned_potential": {"lattice_angstrom": [[11.0, 0.0, 0.0], [-5.5, 9.526, 0.0], [0.0, 0.0, 26.81]], "sites_fractional": [["Mo", 0.1605, 0.6607, 0.0594], ["S", 0.8289, 0.3288, 0.002], ["S", 0.8293, 0.3293, 0.118], ["Mo", 0.3288, 0.9965, 0.0595], ["S", 0.9928, 0.6602, 0.0019], ["S", 0.9952, 0.6619, 0.1179], ["Mo", 0.1617, 0.1619, 0.0602], ["S", 0.8282, 0.8285, 0.0018], ["S", 0.8273, 0.8279, 0.1167], ["Mo", 0.3292, 0.4954, 0.0599], ["S", 0.9954, 0.1618, 0.0021], ["S", 0.9946, 0.1621, 0.1181], ["Mo", 0.4968, 0.8289, 0.0592], ["S", 0.1617, 0.4942, 0.0017], ["S", 0.1617, 0.4955, 0.1177], ["Mo", 0.4958, 0.3289, 0.0606], ["S", 0.1614, 0.9958, 0.0018], ["S", 0.1618, 0.9947, 0.1178], ["Mo", 0.6609, 0.661, 0.0597], ["S", 0.3299, 0.3283, 0.0025], ["S", 0.3288, 0.3293, 0.1184], ["Mo", 0.8284, 0.9957, 0.0598], ["S", 0.4957, 0.6615, 0.0015], ["S", 0.4954, 0.663, 0.1176], ["Mo", 0.6624, 0.162, 0.0601], ["S", 0.3289, 0.829, 0.0019], ["S", 0.3287, 0.8287, 0.116], ["Mo", 0.828, 0.4947, 0.0602], ["S", 0.4958, 0.1633, 0.0022], ["S", 0.4954, 0.1618, 0.1182], ["Mo", 0.9949, 0.8279, 0.0596], ["S", 0.6615, 0.4944, 0.0023], ["S", 0.6622, 0.4961, 0.1182], ["Mo", 0.995, 0.3281, 0.0599], ["S", 0.663, 0.9962, 0.0016], ["S", 0.6617, 0.9951, 0.1179], ["O", 0.313, 0.531, 0.7682], ["Be", 0.6655, 0.0133, 0.4602], ["O", 0.9693, 0.7039, 0.5784], ["O", 0.8386, 0.4037, 0.4009], ["O", 0.5628, 0.7011, 0.4306], ["O", 0.5632, 0.6118, 0.7322], ["Be", 0.5297, 0.411, 0.5537], ["O", 0.0835, 0.4203, 0.359], ["O", 0.7495, 0.93, 0.4619], ["O", 0.2534, 0.469, 0.6208], ["O", 0.0807, 0.2669, 0.8059], ["Si", 0.8355, 0.1094, 0.5786], ["O", 0.5333, 0.2574, 0.6824], ["O", 0.0251, 0.8866, 0.6517], ["O", 0.1439, 0.0014, 0.3989], ["Be", 0.4735, 0.3206, 0.8243], ["Si", 0.8087, 0.1459, 0.2721], ["Be", 0.2639, 0.0024, 0.3717], ["N", 0.028, 0.971, 0.3111], ["O", 0.6944, 0.9894, 0.6079], ["N", 0.1719, 0.2369, 0.558], ["Be", 0.5876, 0.8645, 0.3272], ["Be", 0.7231, 0.833, 0.4105], ["Si", 0.1136, 0.3358, 0.5838], ["O", 0.5065, 0.9127, 0.4652], ["O", 0.8273, 0.6591, 0.2861], ["N", 0.8432, 0.7452, 0.4984], ["N", 0.2744, 0.1726, 0.6457], ["O", 0.7706, 0.6681, 0.669], ["Si", 0.4419, 0.1976, 0.4901], ["Be", 0.4326, 0.5948, 0.2889], ["N", 0.4321, 0.2386, 0.5503], ["Si", 0.9215, 0.2007, 0.7821], ["Si", 0.6825, 0.2652, 0.4163], ["O", 0.8177, 0.2146, 0.5396], ["Be", 0.6762, 0.2737, 0.2529], ["O", 0.9178, 0.8811, 0.2286], ["Si", 0.7783, 0.8563, 0.5131], ["O", 0.4889, 0.4556, 0.6506], ["N", 0.6088, 0.7876, 0.534], ["Be", 0.1621, 0.0265, 0.6755], ["O", 0.5244, 0.5375, 0.2612], ["N", 0.3538, 0.4547, 0.3821], ["O", 0.7783, 0.8218, 0.855], ["Be", 0.1311, 0.7508, 0.3923], ["Be", 0.1014, 0.6187, 0.7053], ["O", 0.2908, 0.8885, 0.3981], ["O", 0.6994, 0.4187, 0.2657], ["Si", 0.6142, 0.6274, 0.6757], ["Si", 0.9002, 0.9374, 0.8201], ["Si", 0.0919, 0.8602, 0.7593], ["Si", 0.2746, 0.1679, 0.5817], ["N", 0.1475, 0.0, 0.5619], ["O", 0.8263, 0.254, 0.8114], ["Si", 0.6993, 0.2759, 0.788], ["N", 0.8886, 0.0024, 0.5491], ["N", 0.8546, 0.8143, 0.3963], ["Si", 0.9448, 0.5637, 0.7701], ["O", 0.4724, 0.9896, 0.6711], ["Be", 0.9285, 0.3786, 0.5301], ["Si", 0.8555, 0.6203, 0.5326], ["Be", 0.9036, 0.7533, 0.44], ["O", 0.4246, 0.8193, 0.5951], ["Be", 0.9189, 0.821, 0.2816], ["O", 0.9377, 0.2431, 0.7237], ["O", 0.8499, 0.0324, 0.7895], ["O", 0.2554, 0.6963, 0.6735], ["Si", 0.1311, 0.7202, 0.8454], ["Si", 0.4266, 0.532, 0.6092], ["O", 0.1815, 0.1167, 0.2384], ["O", 0.0298, 0.4691, 0.6656], ["O", 0.9554, 0.8674, 0.7798], ["Be", 0.0202, 0.1325, 0.3193], ["Be", 0.2023, 0.104, 0.2982], ["Be", 0.1862, 0.5475, 0.6489], ["O", 0.0786, 0.5385, 0.7578], ["O", 0.1671, 0.7079, 0.3389], ["O", 0.568, 0.2191, 0.3732], ["O", 0.5382, 0.1399, 0.2744], ["N", 0.8095, 0.2061, 0.3305], ["O", 0.1843, 0.8524, 0.8054], ["O", 0.4012, 0.8858, 0.2272], ["Be", 0.356, 0.3527, 0.4197], ["O", 0.229, 0.8681, 0.6189], ["O", 0.4881, 0.4624, 0.816], ["O", 0.962, 0.4911, 0.3019], ["O", 0.2948, 0.1984, 0.8294], ["Be", 0.923, 0.7446, 0.6818], ["O", 0.9454, 0.1286, 0.265], ["Si", 0.4306, 0.4894, 0.7649], ["Si", 0.4462, 0.6352, 0.3866], ["O", 0.0766, 0.0666, 0.4746], ["Si", 0.9172, 0.2934, 0.669], ["N", 0.5447, 0.6929, 0.6331], ["Be", 0.9058, 0.3683, 0.349], ["O", 0.1906, 0.9978, 0.7278], ["O", 0.1356, 0.7814, 0.9007], ["O", 0.4465, 0.488, 0.556], ["Be", 0.2034, 0.0744, 0.4507], ["Si", 0.5082, 0.979, 0.2701], ["O", 0.3414, 0.6926, 0.3939], ["Be", 0.7194, 0.3897, 0.5099], ["O", 0.0326, 0.0442, 0.8559], ["Be", 0.9207, 0.5284, 0.4423], ["N", 0.2619, 0.5306, 0.2942], ["O", 0.1988, 0.3064, 0.8945], ["O", 0.4531, 0.8914, 0.3217], ["O", 0.3491, 0.245, 0.4514], ["Be", 0.4827, 0.165, 0.3266], ["O", 0.7385, 0.1455, 0.4251], ["N", 0.8867, 0.4954, 0.5017], ["Be", 0.2098, 0.5634, 0.7919], ["O", 0.5271, 0.6974, 0.3308], ["O", 0.5802, 0.2723, 0.8225], ["Si", 0.2206, 0.3989, 0.339], ["O", 0.7477, 0.232, 0.6615], ["N", 0.9668, 0.2275, 0.6203], ["Si", 0.086, 0.8592, 0.5986], ["O", 0.1848, 0.2481, 0.3179], ["Si", 0.3515, 0.8492, 0.6421], ["Be", 0.6739, 0.5453, 0.2708], ["O", 0.9651, 0.6193, 0.8272], ["Si", 0.0595, 0.073, 0.5326], ["Be", 0.3316, 0.8003, 0.3603], ["O", 0.6882, 0.9326, 0.3709], ["N", 0.6124, 0.2763, 0.4714], ["Si", 0.9861, 0.9637, 0.375], ["O", 0.7909, 0.4312, 0.76], ["O", 0.2165, 0.6388, 0.8405], ["Be", 0.0131, 0.0333, 0.2484], ["Be", 0.5472, 0.7918, 0.4775], ["Si", 0.1297, 0.5551, 0.3176], ["Be", 0.8508, 0.5306, 0.2849], ["O", 0.3733, 0.3402, 0.7322], ["Si", 0.1493, 0.2068, 0.846], ["O", 0.3235, 0.0936, 0.326], ["Be", 0.3823, 0.9347, 0.4494], ["Si", 0.4076, 0.2913, 0.6802], ["O", 0.7791, 0.2336, 0.2313], ["O", 0.6249, 0.1481, 0.7472], ["Si", 0.8102, 0.0996, 0.376], ["O", 0.693, 0.4855, 0.5493], ["O", 0.3374, 0.0324, 0.475], ["O", 0.0033, 0.6835, 0.4252], ["O", 0.6605, 0.9791, 0.2711], ["N", 0.0062, 0.7005, 0.7248], ["Si", 0.5778, 0.8289, 0.5907], ["N", 0.9645, 0.1085, 0.3775], ["Si", 0.5926, 0.1501, 0.6887], ["O", 0.0773, 0.4309, 0.549], ["H", 0.2102, 0.0697, 0.2151], ["H", 0.8764, 0.8421, 0.1968], ["H", 0.4117, 0.9076, 0.192], ["H", 0.4696, 0.4631, 0.2379], ["H", 0.201, 0.7768, 0.9234], ["H", 0.2738, 0.1064, 0.8176], ["H", 0.7156, 0.7301, 0.8415], ["H", 0.2025, 0.3955, 0.8914]]}, "structure_after_r2scan": {"lattice_angstrom": [[11.0, 0.0, 0.0], [-5.5, 9.526, 0.0], [0.0, 0.0, 26.81]], "sites_fractional": [["Mo", 0.1362, 0.603, 0.0581], ["S", 0.8038, 0.2705, 0.9998], ["S", 0.8044, 0.2706, 0.116], ["Mo", 0.3036, 0.9371, 0.0584], ["S", 0.9695, 0.6033, 0.0], ["S", 0.9703, 0.6033, 0.1168], ["Mo", 0.1375, 0.1041, 0.0587], ["S", 0.8042, 0.7703, 0.0001], ["S", 0.8034, 0.7701, 0.1161], ["Mo", 0.3038, 0.4372, 0.0583], ["S", 0.9713, 0.1038, 1.0], ["S", 0.9704, 0.1043, 0.1167], ["Mo", 0.4714, 0.7706, 0.0582], ["S", 0.1371, 0.4372, 0.9999], ["S", 0.1367, 0.4369, 0.1165], ["Mo", 0.4705, 0.2707, 0.0587], ["S", 0.1371, 0.9379, 0.0003], ["S", 0.1376, 0.9371, 0.1169], ["Mo", 0.6367, 0.6033, 0.0583], ["S", 0.3043, 0.2702, 0.0004], ["S", 0.3041, 0.2714, 0.1169], ["Mo", 0.8043, 0.9376, 0.0582], ["S", 0.4706, 0.6035, 0.9999], ["S", 0.4703, 0.6039, 0.1166], ["Mo", 0.6378, 0.1037, 0.0582], ["S", 0.3043, 0.7704, 0.0004], ["S", 0.3032, 0.7689, 0.116], ["Mo", 0.8037, 0.437, 0.0583], ["S", 0.4705, 0.1041, 0.0003], ["S", 0.4712, 0.1037, 0.1166], ["Mo", 0.9709, 0.7703, 0.0584], ["S", 0.6366, 0.4366, 0.0001], ["S", 0.6374, 0.4375, 0.1168], ["Mo", 0.9706, 0.2705, 0.0581], ["S", 0.638, 0.9373, 0.9998], ["S", 0.6378, 0.9373, 0.1166], ["O", 0.3161, 0.5354, 0.7668], ["Be", 0.6702, 0.025, 0.4596], ["O", 0.9711, 0.7156, 0.5802], ["O", 0.8424, 0.4168, 0.4014], ["O", 0.5672, 0.7138, 0.4309], ["O", 0.5702, 0.6263, 0.732], ["Be", 0.534, 0.4232, 0.5542], ["O", 0.0878, 0.4351, 0.3593], ["O", 0.755, 0.9432, 0.4619], ["O", 0.2589, 0.4812, 0.6218], ["O", 0.0834, 0.2889, 0.8078], ["Si", 0.8399, 0.1224, 0.5792], ["O", 0.5431, 0.2712, 0.6807], ["O", 0.033, 0.898, 0.6543], ["O", 0.1478, 0.0137, 0.3988], ["Be", 0.4805, 0.3368, 0.8236], ["Si", 0.8152, 0.1618, 0.2718], ["Be", 0.2688, 0.017, 0.3714], ["N", 0.0323, 0.9855, 0.3104], ["O", 0.6979, 0.0024, 0.6084], ["N", 0.1771, 0.2481, 0.5595], ["Be", 0.5916, 0.8766, 0.327], ["Be", 0.7285, 0.8467, 0.4109], ["Si", 0.1194, 0.3483, 0.5843], ["O", 0.511, 0.926, 0.4651], ["O", 0.832, 0.6756, 0.2849], ["N", 0.8472, 0.7573, 0.4987], ["N", 0.2798, 0.1819, 0.6477], ["O", 0.777, 0.6782, 0.6697], ["Si", 0.4459, 0.2104, 0.4906], ["Be", 0.4365, 0.6079, 0.2888], ["N", 0.4361, 0.2503, 0.5511], ["Si", 0.925, 0.2112, 0.7829], ["Si", 0.6867, 0.2778, 0.4168], ["O", 0.8224, 0.2292, 0.541], ["Be", 0.683, 0.2898, 0.2549], ["O", 0.9256, 0.897, 0.2268], ["Si", 0.7827, 0.8694, 0.5133], ["O", 0.4945, 0.4677, 0.6508], ["N", 0.6129, 0.8015, 0.534], ["Be", 0.1693, 0.0365, 0.6787], ["O", 0.5284, 0.5507, 0.2609], ["N", 0.3592, 0.4689, 0.3812], ["O", 0.7928, 0.8476, 0.8617], ["Be", 0.1362, 0.7653, 0.3925], ["Be", 0.1055, 0.6289, 0.7066], ["O", 0.2983, 0.9042, 0.3973], ["O", 0.7032, 0.4333, 0.2678], ["Si", 0.6209, 0.64, 0.6755], ["Si", 0.916, 0.9568, 0.8256], ["Si", 0.1011, 0.8664, 0.7635], ["Si", 0.2791, 0.1784, 0.5832], ["N", 0.1508, 0.0107, 0.5636], ["O", 0.8246, 0.2582, 0.812], ["Si", 0.7007, 0.2841, 0.7883], ["N", 0.8928, 0.0154, 0.5498], ["N", 0.8589, 0.8264, 0.3965], ["Si", 0.9476, 0.5708, 0.7712], ["O", 0.4764, 0.0004, 0.6717], ["Be", 0.9345, 0.3921, 0.5308], ["Si", 0.8598, 0.6332, 0.5333], ["Be", 0.9081, 0.7654, 0.4401], ["O", 0.4276, 0.8279, 0.5961], ["Be", 0.9244, 0.837, 0.2807], ["O", 0.9415, 0.2516, 0.7245], ["O", 0.8654, 0.0444, 0.7903], ["O", 0.2602, 0.7074, 0.6753], ["Si", 0.1347, 0.714, 0.8467], ["Si", 0.4318, 0.5447, 0.6096], ["O", 0.188, 0.1315, 0.2373], ["O", 0.0354, 0.48, 0.6669], ["O", 0.9742, 0.8794, 0.79], ["Be", 0.0239, 0.1449, 0.3188], ["Be", 0.2068, 0.1195, 0.2979], ["Be", 0.1924, 0.5583, 0.6509], ["O", 0.0815, 0.546, 0.7586], ["O", 0.1712, 0.7221, 0.3389], ["O", 0.5716, 0.23, 0.3738], ["O", 0.5444, 0.1553, 0.2751], ["N", 0.8153, 0.2211, 0.3302], ["O", 0.195, 0.8433, 0.8054], ["O", 0.4168, 0.915, 0.222], ["Be", 0.3611, 0.3659, 0.4191], ["O", 0.2331, 0.8777, 0.62], ["O", 0.5013, 0.4816, 0.8163], ["O", 0.9661, 0.506, 0.3019], ["O", 0.2962, 0.2198, 0.8233], ["Be", 0.9291, 0.7556, 0.6834], ["O", 0.9514, 0.1439, 0.2639], ["Si", 0.4405, 0.5031, 0.765], ["Si", 0.4515, 0.6489, 0.3866], ["O", 0.0823, 0.0787, 0.4758], ["Si", 0.9231, 0.3044, 0.6697], ["N", 0.5514, 0.7056, 0.6332], ["Be", 0.9106, 0.3826, 0.3495], ["O", 0.196, 0.0072, 0.7321], ["O", 0.1376, 0.7751, 0.902], ["O", 0.4504, 0.4999, 0.5565], ["Be", 0.208, 0.0865, 0.4509], ["Si", 0.5157, 0.9952, 0.2691], ["O", 0.3477, 0.7078, 0.3934], ["Be", 0.7241, 0.4011, 0.5111], ["O", 0.0433, 0.073, 0.8608], ["Be", 0.9256, 0.5407, 0.4429], ["N", 0.2656, 0.5446, 0.294], ["O", 0.2255, 0.341, 0.8921], ["O", 0.4547, 0.9, 0.3187], ["O", 0.3536, 0.2587, 0.4519], ["Be", 0.4873, 0.1801, 0.3267], ["O", 0.7428, 0.1584, 0.425], ["N", 0.8915, 0.5083, 0.5027], ["Be", 0.208, 0.558, 0.7923], ["O", 0.5324, 0.7107, 0.3305], ["O", 0.5843, 0.2849, 0.8232], ["Si", 0.2245, 0.4128, 0.3387], ["O", 0.7539, 0.2424, 0.6625], ["N", 0.9726, 0.2397, 0.6209], ["Si", 0.0902, 0.8703, 0.6002], ["O", 0.1879, 0.2621, 0.3173], ["Si", 0.3558, 0.8592, 0.6431], ["Be", 0.6776, 0.5601, 0.2716], ["O", 0.9671, 0.6193, 0.8292], ["Si", 0.0639, 0.0844, 0.5337], ["Be", 0.3362, 0.8139, 0.3594], ["O", 0.6907, 0.9463, 0.3708], ["N", 0.617, 0.2892, 0.472], ["Si", 0.9894, 0.9751, 0.3747], ["O", 0.7945, 0.4385, 0.7598], ["O", 0.213, 0.6247, 0.8432], ["Be", 0.0191, 0.0492, 0.2475], ["Be", 0.5493, 0.8039, 0.4778], ["Si", 0.1338, 0.569, 0.3175], ["Be", 0.8557, 0.5471, 0.2855], ["O", 0.388, 0.352, 0.7334], ["Si", 0.1595, 0.2326, 0.8463], ["O", 0.328, 0.109, 0.3258], ["Be", 0.3872, 0.9482, 0.4492], ["Si", 0.4165, 0.3039, 0.68], ["O", 0.7849, 0.2506, 0.2315], ["O", 0.6248, 0.1573, 0.7475], ["Si", 0.8145, 0.1133, 0.3756], ["O", 0.6976, 0.4977, 0.5502], ["O", 0.3411, 0.0454, 0.4748], ["O", 0.0091, 0.6963, 0.4259], ["O", 0.6674, 0.9951, 0.2704], ["N", 0.009, 0.7104, 0.7273], ["Si", 0.5829, 0.8419, 0.5909], ["N", 0.9677, 0.1199, 0.3767], ["Si", 0.5979, 0.1608, 0.6886], ["O", 0.0838, 0.4438, 0.5495], ["H", 0.2152, 0.079, 0.2159], ["H", 0.8728, 0.8533, 0.1972], ["H", 0.4286, 0.9686, 0.1921], ["H", 0.4734, 0.4756, 0.2377], ["H", 0.2158, 0.789, 0.9222], ["H", 0.2723, 0.1598, 0.7936], ["H", 0.7309, 0.7533, 0.8503], ["H", 0.2313, 0.431, 0.8873]]}, "definitions": "The barrier for holes is the channel's valence edge less the insulator's, and that for electrons is the insulator's conduction edge less the channel's. By our own rule, the glass's valence edge passes over one filled level for every 20 anions, which in oxides usually puts it 0.2 to 0.7 eV under the highest, and with nitrogen can put it further. Its conduction edge passes over up to as many empty levels that are spread over fewer than ten atoms.", "notes_on_the_results": {"caveats": ["The barriers rest on the dipoles of the film's faces, which the potential and the assumed amount of hydrogen set, and the standard errors leave that out. The potential feels no long-range field, and nothing keeps a film unpolarised. So a stack's barriers are for the film's middle, between faces whose own can differ by up to 1 eV in the stacks that count. An insulator that is grown on a sheet may meet it quite differently, and its screening of the sheet's gap isn't included."]}, "run_times": ["r²SCAN and HSE06 on the channel in our DFT code, 2 runs (3 to 12 atoms): 8 to 30 s each on 16 vCPUs (AMD EPYC, Intel Xeon).", "melt, quench and vibrations of the glass with PET-MAD, 6 runs (132 atoms): 3,693 to 4,147 s each on 4 vCPUs (AMD EPYC).", "r²SCAN relaxation of the glass in our DFT code, 6 runs (132 atoms): 195 to 330 s each on 16 vCPUs (AMD EPYC, Intel Xeon).", "levels of the glass in our DFT code, once with HSE06 and twice with dielectric-dependent PBE0, 6 runs (132 atoms): 140 to 276 s each on 16 vCPUs (AMD EPYC, Intel Xeon).", "melt and quench of the film with PET-MAD, 16 runs (158 atoms): 1,900 to 3,773 s each on 4 vCPUs (AMD EPYC, Intel Xeon).", "relaxation of the sheet on the film with PET-MAD and D3, 16 runs (194 atoms): 597 to 996 s each on 4 vCPUs (AMD EPYC).", "r²SCAN+rVV10 relaxation of the stack in our DFT code, 16 runs (194 atoms): 61 to 322 s each on 16 vCPUs (AMD EPYC, Intel Xeon)."]}